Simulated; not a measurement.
{"formula": "BaFe2(PO4)2", "space_group": "P1", "property": "surface energy and band edges", "of": {"face": "(0 0 1)", "terminations": ["half a plane of Ba, with O at 0.62 Å, P at 2.13 Å and 3 O at 2.65 Å beneath it as cut", "half a plane of Ba, with O at 0.61 Å, P at 2.12 Å and 2 O at 2.61 Å beneath it as cut"]}, "method": {"name": "r²SCAN+U (U = 2.5 eV on Fe) on a slab, with HSE06 for the band edges that are marked so", "program": "dft", "known_error": "Magnets with a gap are untested, and on ten faces of other crystals ionisation energies were on average 0.8 eV too low in r²SCAN and 0.4 eV off in HSE06, and up to 1.7 and 1.1 too low. No slab in those tests had a U."}, "notes": ["Those differ slightly, which adds to the error of any difference between the runs, and can by itself fail a check.", "The slab was started in the crystal's magnetic order, and no other was tried at the face.", "The moments are sizes, for each element's outermost atoms, however deep those lie. Each is within a sphere whose radius is about 0.4 of its atom's shortest bond, so a change in that bond at the face changes the value by that alone.", "The cut leaves half of one plane on each side, and a face that ends in a whole plane can have very different values.", "The cut breaks 29.0 Ba–O (2.86 to 3.22 Å) bonds per nm², for the two new faces together.", "The slab's two sides differ, so its energy and stress are their means, and any pair of numbers is in the order of the terminations.", "In the slab's middle, the orbitals that have a U started from the crystal's own filling. Near its faces they went on from a thinner slab's, which had started from that too. The free atoms were slightly shaken. The outer ions' other fillings weren't searched, and one may lie lower.", "The slab is bare and stoichiometric. A learned potential (PET-OMat) chose its cut and starting positions, from which r²SCAN+U relaxed it, with its middle held. A reconstruction may have been missed.", "The remaining notes are on the crystal's structure and ground state.", "In our tests on oxides, the gap in r²SCAN with a U missed measured ones by 0.5 eV on average, and was about as often too wide as too narrow.", "r²SCAN+U can choose the wrong magnetic order, or give one to a crystal that really has none.", "With a U, an order of the d orbitals can distort a crystal far more than it really does."], "caution": "Some of these results are doubtful; see the notes after them.", "values": {"mean_surface_energy_J_per_m2": 0.69, "ionisation_energy_eV": [3.62, 3.79], "electron_affinity_eV": [0.53, 0.69], "ionisation_energy_hse06_eV": [3.83, 4.01], "electron_affinity_hse06_eV": [0.18, 0.35], "mean_tensile_surface_stress_averaged_over_directions_N_per_m": -0.4, "outer_atoms_move_out_from_slab_middle_A": [{"Ba": -0.46}, {"Ba": -0.46}], "moment_within_spheres_of_topmost_atoms_μB": [{"Fe": 3.46}, {"Fe": 3.46}], "their_moment_within_spheres_in_the_crystal_μB": [{"Fe": 3.46}, {"Fe": 3.47}]}, "structure": {"cell": {"a": 4.882, "b": 4.887, "c": 8.27, "alpha": 73.25, "beta": 73.7, "gamma": 60.16}, "sites": [["Ba", "1a", 0, 0, 0], ["Fe", "1a", 0.1728, 0.1665, 0.4898], ["Fe", "1a", 0.8265, 0.8405, 0.5106], ["P", "1a", 0.4232, 0.4301, 0.7279], ["P", "1a", 0.5822, 0.5792, 0.2728], ["O", "1a", 0.1552, 0.4438, 0.6528], ["O", "1a", 0.2579, 0.853, 0.3394], ["O", "1a", 0.3497, 0.3614, 0.9215], ["O", "1a", 0.4347, 0.7567, 0.6679], ["O", "1a", 0.5769, 0.2495, 0.3419], ["O", "1a", 0.6369, 0.6411, 0.0791], ["O", "1a", 0.7536, 0.1609, 0.665], ["O", "1a", 0.8579, 0.5733, 0.3352]], "relaxed_in": "r²SCAN+U (U = 2.5 eV on Fe)", "starting_structure": "a calculated one from the Materials Project", "slab": {"atoms": 78, "thickness_A": 23.4, "surface_cell": {"a": 4.88, "b": 8.48, "gamma": 90.1}}}, "ground_state": {"method": "r²SCAN+U", "program": "dft", "energy_above_hull_meV_per_atom": 0, "magnetic_order": "antiferromagnetic"}, "notes_on_the_results": {"notes": ["In HSE06 the crystal and the slab may have their open shells in different states, so its band edges are less sure.", "Another cut of this face gives 0.82 J/m², as the mean of its two sides.", "The remaining notes are on the crystal's structure and ground state.", "The crystal's relaxation began in space group R-3 with 13 atoms in the primitive cell, and didn't keep that symmetry."]}, "run_times": {"this_property": ["The learned potential PET-OMat, first guess at the structure, which DFT may not use (26 atoms): 15 s on 4 vCPUs (AMD EPYC).", "The learned potential PET-OMat, screening and relaxations of candidate slabs, 6 runs: from 66 s (at most 96 atoms, 1 face) to 8.2 min (at most 200 atoms, 7 faces) on 16 vCPUs (AMD EPYC), summing to 22 min.", "r²SCAN+U single point, 16 runs (spin-polarised): from 24 s (26 atoms, 54 k-points) to 17 min (130 atoms, 9 k-points, cell with vacuum) on 16 vCPUs (AMD EPYC), summing to 56 min.", "r²SCAN+U single point (78 atoms, 84 k-points, spin-polarised, cell with vacuum): 19 min on 32 vCPUs (AMD EPYC).", "r²SCAN+U relaxation in a fixed cell, 5 runs (spin-polarised): from 88 s (26 atoms, 60 k-points, 6 steps) to 3.8 min (78 atoms, 8 k-points, cell with vacuum, 6 steps) on 16 vCPUs (AMD EPYC), summing to 14 min.", "r²SCAN+U single point with band energies, 4 runs (spin-polarised): from 14 s (26 atoms, 30 k-points, bands at 1 k-point) to 5.4 min (78 atoms, 15 k-points, bands at 29 k-points, cell with vacuum) on 16 vCPUs (AMD EPYC), summing to 11 min.", "HSE06 single point (26 atoms, 16 k-points, spin-polarised): 78 s on 16 vCPUs (AMD EPYC).", "HSE06 single point, 2 runs (52 atoms, 6 k-points, spin-polarised, cell with vacuum): 77 to 82 min each on 16 vCPUs (AMD EPYC).", "r²SCAN+U single point, with its SCF unconverged (78 atoms, 15 k-points, spin-polarised, cell with vacuum): 27 min on 16 vCPUs (AMD EPYC).", "r²SCAN+U single point, with its SCF unconverged (130 atoms, 9 k-points, spin-polarised, cell with vacuum): 34 min on 32 vCPUs (AMD EPYC).", "r²SCAN+U single point, 2 runs (spin-polarised, cell with vacuum): 16 min (78 atoms, 15 k-points) and 67 min (130 atoms, 9 k-points) on 32 vCPUs.", "Together these used 150 vCPU-hours.", "These runs were for 6 cuts of its faces together."]}}